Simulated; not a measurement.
{"property": "capture of carriers at a defect's level", "host": "germanium", "formula": "Ge", "space_group": "Fd-3m", "defect": "a vacancy of Ge next to an interstitial Li", "symbol": "v_Ge–Li_i", "level": "(-2/-3)", "series": ["Capture at the levels of v_Ge–Li_i in germanium", "Capture at the (-2/-3) level of v_Ge in germanium, alone and with a neighbouring defect", "Capture at the (-2/-3) level of Li_i in germanium, alone and with a neighbouring defect"], "method": "Every value is calculated by DFT, and not measured, in our plane-wave PAW DFT code. Each is under its method's name: the screened hybrid HSE06; DD-r²SCAN, which is r²SCAN with a share of 1/ε∞ = 0.065 of unscreened exact exchange; the middle-range hybrid HISS; or plain r²SCAN, whose gap is too narrow. The cell has 216 sites, on the measured lattice (at 298 K, doi:10.1107/S0021889875010965), with a shifted 2×2×2 k-mesh and smooth cutoffs centred on 360 eV (HSE06 and HISS) and 390 eV (DD-r²SCAN and r²SCAN). The defect's runs and the band edges take large frozen cores for Ge. Each charge's start came from a search of many sites, shapes and spins in r²SCAN and HSE06, on an earlier build. HSE06 relaxed those starts. To find two states that a downhill path joins, one charge's structure is then given the other charge and relaxed. Each method relaxed both states at those spins, and followed each along the line through the minima, with closed shells kept unpolarised. Lower electronic states were searched for at both minima's structures, and not at the other points. The points take a looser SCF tolerance than the default, which moved a test's energy by under 0.2 meV. Where the carrier leaves its orbital on the defect, the difference of the two curves is extended as a straight line. Levels have Kumagai and Oba's correction (Phys. Rev. B 89, 195205), and count from that method's own band edges. Cross-sections follow Alkauskas, Yan and Van de Walle (Phys. Rev. B 90, 075202), on each method's anharmonic curves. All take HSE06's electron–phonon coupling with the bands within 26 meV of the edge, uncorrected for the cell's charge, and a point charge's Sommerfeld factor at HSE06's harmonic mean mass. That analysis is by our own code. There is no spin–orbit coupling, dispersion term, vibrational entropy or narrowing of the gap by vibrations.", "lab_check": {"result": "This kind missed most of the marks that were set before it was compared with measurements. Only its levels passed. The figures are HSE06's, mostly for Si, Ge and GaN, and no gate oxide or silicon nitride was checked.", "levels": "Passed in HSE06 and DD-r²SCAN, and missed in the other two. 55 of 57 were found, and missed by 0.13 eV on average (10% of the gap), and by up to 0.67. DD-r²SCAN's missed by 0.13, HISS's by 0.18 and r²SCAN's by 0.28. Differences within a host missed by 0.14 eV, which is 90% of their mean size, though those over 0.2 eV had the right sign in 93% of pairs. The only three in oxides (Ga₂O₃ and ZnO) were all about 0.4 eV too shallow (34 to 71% of their depth). HSE06's gaps of GaN and AlN are 8% too narrow, and the other hybrids' 5 to 16% too wide. Oxides' gaps may be further off.", "relaxation_energies": "Missed. 20 were too large by 0.17 eV on average (53% of the measured mean), as an offset and not a factor, and the other hybrids' were larger still. In GaN about 0.07 eV of that comes from how the measured ones are defined. Changes within a host were good to 28%, and those over 0.1 eV had the right sign in 96% of pairs. Ten phonon energies were 37% too low, largely as they leave out the ions beyond the cell.", "light": "Missed. All 16 energies were too low, by 0.45 eV on average (17%; DD-r²SCAN's missed by 12% and HISS's by 11%) and by up to 1.3 in ZnO, though changes over 0.2 eV within a host all had the right sign. Ten widths in GaN were within 11% on average, but their order was unreliable.", "cross_sections": "Missed badly. 30 of 44 got a value. The 16 that release under three times their relaxation energy were off by a median factor of 10, and by up to 10⁵. The other 14 were off by a median factor of about 6,000, and by up to 10¹⁰ or more, nearly all too low, as were all 7 at attractive centres.", "barriers": "Missed. The cross-sections' own had a value for only 11, which missed by 0.02 eV on average, or as much as their size. Of the 16 classical barriers on the curves, 8 were under 0.1 eV, and the rest were 0.12 to 2.3 eV. So a high barrier or a small cross-section here doesn't show that the real capture is slow."}, "known_error": "A random sample, of 69 levels of 25 defects, was repeated in HSE06 in a cell about twice as large, at one k-point. In gaps over 2 eV the levels moved by 0.3% of the gap on average, the relaxation energies by 1.5% of their mean and the barriers by 5% of theirs. In narrower gaps those were 1.3%, 7% and 27%, the last mostly in a few cases. Cross-sections typically moved under twofold, but at worst by over 10⁵ (in Ge). By the later, fuller set of those repeats, about one in nine distances between the minima, and one in seven Huang–Rhys factors, moved by 10% or more. Searching 26 crossings in all coordinates changed their barriers by about 20% of their mean, and lowered 5 by over 0.1 eV. In a small cell, VASP's HSE06 repeated 172 sums of the two relaxation energies to 0.3% of their mean in the wider gaps, and to 0.5% in the narrower. In one more it ended in another electronic state, and was 55% higher. A barrier that rests on an extended curve is rough. Searching 61 defects again, with three times the random moves, found a lower state at 7 of their 183 stable charges (4%).", "definitions": "Q is the mass-weighted distance along the straight line from the higher charge's minimum (x = 0) to the lower's (x = 1). A charge's relaxation energy is its energy at the other's structure above its own minimum. Its phonon energy is from the cell's curvature along Q about that minimum, and its Huang–Rhys factor counts the phonons in its relaxation. A barrier on the curves is the least classical energy at which the two states meet, with the carrier at its band's edge. Tunnelling or a crossing off the line can make a real activation energy far lower, and a repulsive centre's field adds to it. Marcus's is (released − λ)²/4λ, for the mean relaxation energy λ, where the two are within twofold. A capture is inverted if it releases more than the final charge's relaxation energy. Light's energies are vertical ones, between the level and that band's edge. They're given where they lie in the gap and both charges keep the carrier on the defect, and don't show that it glows. A width is at half height, for a Gaussian. It takes one vibration along the line for all those in the cell, and so is narrower than they would give wherever soft and stiff ones both take part. A cross-section is for direct capture by many phonons alone, into one final structure, and is the coefficient over √(3kT/m), with the density-of-states mass. It leaves out capture through excited or hydrogen-like states, other vibrations, Auger capture and light, so a real one can be far larger. The carrier is taken to be in its band, though many oxides trap holes by themselves. A host's atom between the sites, with an empty site beside it, has sometimes just swung aside by about 1 Å, with its bonds whole. A small v is a vacancy.", "notes_with_values_in_HSE06_unless_they_name_another_method": ["Some of these results are doubtful; see the notes after them."], "band_gap_eV": {"HSE06": 0.79, "DD-r²SCAN": 0.7, "HISS": 1.06, "r²SCAN": 0.45}, "level_above_valence_band_eV": {"HSE06": 0.49, "DD-r²SCAN": 0.47, "HISS": 0.69, "r²SCAN": 0.38}, "distance_between_the_minima_u½Å": {"HSE06": 3.41, "DD-r²SCAN": 3.11, "HISS": 3.39, "r²SCAN": 1.13}, "longest_move_of_an_atom_Å": {"HSE06": 0.31, "DD-r²SCAN": 0.28, "HISS": 0.32, "r²SCAN": 0.06}, "states": [{"charge": -2, "net_spin_μB": 1, "structure_in_HSE06": "One Li lies on a 4-fold site of Ge, with 4 Ge at 2.35 to 2.47 Å.", "relaxation_is_a_rough_one_from_an_extended_curve_in": "HSE06, DD-r²SCAN and HISS", "relaxation_energy_eV": {"HISS": 0.22, "r²SCAN": 0.03}, "phonon_energy_meV": {"HSE06": 11, "DD-r²SCAN": 11, "HISS": 13, "r²SCAN": 14}, "Huang_Rhys_factor": {"HSE06": 7.4, "DD-r²SCAN": 4.4, "HISS": 17.0, "r²SCAN": 1.9}}, {"charge": -3, "net_spin_μB": 0, "structure_in_HSE06": "One Li lies on a 4-fold site of Ge, with 4 Ge at 2.32 Å.", "relaxation_energy_eV": {"HSE06": 0.25, "DD-r²SCAN": 0.22, "HISS": 0.29, "r²SCAN": 0.04}, "phonon_energy_meV": {"HSE06": 14, "DD-r²SCAN": 15, "HISS": 15, "r²SCAN": 17}, "Huang_Rhys_factor": {"HSE06": 17.0, "DD-r²SCAN": 15.0, "HISS": 19.0, "r²SCAN": 2.5}}], "electron_capture": {"reaction": "v_Ge–Li_i(-2) + e⁻ → v_Ge–Li_i(-3)", "centre": "repulsive", "energy_released_eV": {"HSE06": 0.3, "DD-r²SCAN": 0.24, "HISS": 0.37, "r²SCAN": 0.07}, "barrier_rests_on_an_extended_curve_in": "HSE06, DD-r²SCAN and HISS", "barrier_on_the_curves_eV": {"HSE06": 0.0, "DD-r²SCAN": 0.0, "HISS": 0.01, "r²SCAN": 0.0}, "Marcus's_barrier_eV": {"HISS": 0.01, "r²SCAN": 0.01}, "emitted_light_eV": {"HSE06": 0.05, "HISS": 0.08}, "absorbed_light_that_frees_the_carrier_eV": {"r²SCAN": 0.1}, "no_cross_section": "No usable electron–phonon coupling was obtained."}, "hole_capture": {"reaction": "v_Ge–Li_i(-3) + h⁺ → v_Ge–Li_i(-2)", "centre": "attractive", "energy_released_eV": {"HSE06": 0.49, "DD-r²SCAN": 0.47, "HISS": 0.69, "r²SCAN": 0.38}, "barrier_rests_on_an_extended_curve_in": "HSE06, DD-r²SCAN, HISS and r²SCAN", "barrier_on_the_curves_eV": {"HSE06": "0.7 to 1.1, by where the extension begins", "DD-r²SCAN": "0.9 to 1.4, by where the extension begins", "HISS": 0.36, "r²SCAN": 1.37}, "Marcus's_barrier_eV": {"HISS": 0.18, "r²SCAN": 0.84}, "emitted_light_eV": {"r²SCAN": 0.35}, "absorbed_light_that_frees_the_carrier_eV": {"HSE06": 0.74, "DD-r²SCAN": 0.69, "HISS": 0.98, "r²SCAN": 0.42}, "doubts_on_the_cross_section": "An attractive centre often captures much faster through its hydrogen-like states.", "direct_multiphonon_cross_section_at_300_K_cm²": {"HISS": 2.9e-17, "r²SCAN": 2.9e-23}, "in_HSE06": {"coupling_eV_per_u½Å": 0.033, "coupling_taken_at": "v_Ge–Li_i(-2)", "Sommerfeld_factor_at_300_K": 8.8}}, "agreement_between_methods": {"the_level_lies": {"in the gap's upper half": "HSE06, DD-r²SCAN, HISS and r²SCAN"}, "the_lower_barrier_on_the_curves_is": {"the electron's": "HISS and r²SCAN"}, "the_electron's_capture_is": {"inverted": "HSE06, DD-r²SCAN, HISS and r²SCAN"}, "the_hole's_capture_is": {"inverted": "HSE06, DD-r²SCAN, HISS and r²SCAN"}, "range_of_λ_among_the_hybrids_as_percent_of_its_mean": 65}, "atoms_in_HSE06": {"orbital_that_takes_the_carrier": "By Löwdin's projections at x = 0.5 and one k-point, which can make like atoms differ, it has 31% on Ge4 (mostly p), and 19% on the half of the atoms that is furthest from the defect.", "bonds_and_near_distances_that_change_most_Å_from_-2_to_-3": ["Li1–Ge4 2.465 → 2.317", "Ge3–Li1 2.351 → 2.317", "Ge2–Li1 2.350 → 2.317", "Ge1–Li1 2.350 → 2.317", "Ge5–Ge8 2.456 → 2.437", "Ge9–Ge6 2.456 → 2.437"], "columns": "atom | place at x = 0, in Å from the defect's middle | move to x = 1, in Å | moments at x = 0 and 1, in μB", "nearest_atoms": ["Li1 | 0.00 0.00 0.00 | -0.09 -0.09 -0.10 | 0.06 0.00", "Ge1 | -1.41 -1.41 1.25 | -0.03 -0.03 -0.01 | 0.02 0.00", "Ge2 | 1.25 -1.41 -1.41 | -0.01 -0.03 -0.03 | 0.02 0.00", "Ge3 | -1.41 1.25 -1.41 | -0.03 -0.01 -0.03 | 0.02 0.00", "Ge4 | 1.42 1.42 1.42 | -0.18 -0.18 -0.18 | 0.39 0.00", "Ge5 | 2.74 -0.12 2.74 | -0.03 0.09 -0.03 | 0.04 0.00", "Ge6 | -0.12 2.75 2.74 | 0.09 -0.03 -0.03 | 0.04 0.00", "Ge7 | 2.75 2.75 -0.12 | -0.03 -0.03 0.09 | 0.04 0.00", "Ge8 | 4.16 1.31 4.16 | 0.00 0.00 0.00 | 0.04 0.00", "Ge9 | 1.31 4.16 4.16 | 0.00 0.00 0.00 | 0.04 0.00"]}, "curves_in_HSE06": {"columns": "x | Q in u½Å | the cell's energy in eV above its own minimum, of v_Ge–Li_i(-2) | of v_Ge–Li_i(-3). Brackets mark a point that the curve leaves out, as one charge's electrons are changing their state there or before it, and a dash one that wasn't obtained.", "points": ["-3.84 | -13.09 | 2.446 | –", "-2.88 | -9.81 | 1.250 | –", "-1.91 | -6.53 | 0.553 | (1.194)", "-0.95 | -3.25 | 0.151 | (0.761)", "0.00 | 0.00 | 0.000 | 0.246", "0.25 | 0.85 | 0.010 | 0.144", "0.50 | 1.71 | 0.034 | 0.066", "0.75 | 2.56 | 0.044 | 0.017", "1.00 | 3.41 | (0.073) | 0.000", "1.72 | 5.88 | (0.230) | 0.153", "2.42 | 8.27 | – | 0.607", "3.15 | 10.75 | – | 1.385", "3.97 | 13.55 | – | 2.551"]}, "host_crystal": {"primitive_cell_Å": ["0.0000 2.8289 -2.8289", "-2.8285 -2.8288 0.0000", "0.0000 2.8289 2.8289"], "supercell_matrix": [[3, 6, 3], [3, 0, 3], [3, 0, -3]], "nearest_image_Å": 17, "means_over_directions_in_HSE06": {"optical_permittivity": 15.36, "static_permittivity": 15.4}, "masses_of_one_band_and_valley_in_HSE06": {"electron": {"density_of_states": 0.21, "harmonic_mean": 0.12}, "hole": {"density_of_states": 0.39, "harmonic_mean": 0.077}}}, "notes_on_the_results": {"notes_with_values_in_HSE06_unless_they_name_another_method": ["In r²SCAN v_Ge–Li_i(-2) has a partly filled level, so its values are less sure.", "In r²SCAN the carrier changes its orbital on the defect between the minima. The curves keep to one orbital, so barriers beyond that change are less sure.", "In r²SCAN part of the carrier's orbital lies far from the defect's middle, so its values may depend on the cell's size."]}, "run_times": ["HSE06 relaxation and search for lower electronic states in our DFT code, 3 runs (216 atoms): 34 to 51 s each on one H100.", "HSE06 in our DFT code: both charges' relaxations, the points of both curves, and the searches for lower electronic states (216 atoms): 415 s on one H100.", "HSE06 relaxation of the perfect supercell, and band edges in the primitive cell, in our DFT code (216 atoms): 15 s on one H100.", "HSE06 electron–phonon couplings with the band edges in our DFT code (216 atoms): 258 s on one H100.", "DD-r²SCAN in our DFT code: both charges' relaxations, the points of both curves, and the searches for lower electronic states (216 atoms): 536 s on one H100.", "DD-r²SCAN relaxation of the perfect supercell, and band edges in the primitive cell, in our DFT code (216 atoms): 21 s on one H200.", "HISS in our DFT code: both charges' relaxations, the points of both curves, and the searches for lower electronic states (216 atoms): 422 s on one H100.", "HISS relaxation of the perfect supercell, and band edges in the primitive cell, in our DFT code (216 atoms): 36 s on one H200.", "r²SCAN in our DFT code: both charges' relaxations, the points of both curves, and the searches for lower electronic states (216 atoms): 3,425 s on 32 vCPUs (AMD EPYC 9755).", "r²SCAN relaxation of the perfect supercell, and band edges in the primitive cell, in our DFT code (216 atoms): 46 s on 32 vCPUs (AMD EPYC)."]}